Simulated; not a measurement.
{"formula": "Zr6CON2", "space_group": "R3", "property": "Bader charges", "method": {"name": "r²SCAN, with Bader's analysis of the density", "program": "our DFT code", "known_error": "In our tests on over 100 crystals, our DFT code's and VASP's mean charges of an element differed by 0.01 e in the median, and by about 0.3 e at most, in perchlorates, where our DFT code's match a calculation with all the electrons."}, "notes": ["A Bader charge is not an oxidation state: in a salt it's usually smaller, and in an alloy it also counts how the atoms share the space.", "Our own script averages the atoms' charges, and gives any maximum of the density on a bond between two like atoms of a non-metal or metalloid to those atoms.", "Electrons between the atoms, as in an electride, count as an atom's unless the density has a maximum there."], "values": {"mean_charges_e": {"Zr": 1.27, "C": -2.25, "O": -1.49, "N": -1.93}, "mean_basin_volumes_Å3": {"Zr": 16.1, "C": 14.4, "O": 10.9, "N": 12.4}}, "structure": {"cell": {"a": 5.674, "c": 15.788}, "sites": [["Zr", "9b", 0.0035, 0.3266, 0], ["Zr", "9b", 0.0039, 0.6754, 0.4977], ["C", "3a", 0, 0, 0.088], ["O", "3a", 0, 0, 0.5868], ["N", "3a", 0, 0, 0.4116], ["N", "3a", 0, 0, 0.9106]], "relaxed_in": "r²SCAN", "starting_structure": "a calculated one from the Alexandria database"}, "ground_state": {"method": "r²SCAN", "program": "our DFT code", "energy_above_hull_meV_per_atom": 70, "magnetic_order": "none"}, "run_times": {"this_property": ["Our DFT code, r²SCAN single point with Bader charges (10 atoms, 9×9×9 k-mesh): 14 s on 16 vCPUs (AMD EPYC)."]}}